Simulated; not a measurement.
{"material": "AlN with In on 25% of the cation sites, with the dopants confined to every second basal plane, stress-free", "series": ["AlN with 12 In on cation sites, in a cell of 48 formula units, stress-free: the dopants' arrangement changes", "AlN with 12 X on cation sites, in a cell of 48 formula units, with the dopants confined to every second basal plane, stress-free: the element X changes", "AlN with n In on cation sites, in a cell of 48 formula units, with the dopants confined to every second basal plane, stress-free: the number n changes"], "method": "Plane-wave PAW DFT in our DFT code, with static nuclei, in a neutral periodic cell of 48 formula units, Al36In12N48. Structures were searched with the learned potential PET-MAD, which also proposed the steps, and relaxed on r²SCAN+rVV10's forces at the k-point (¼, ¼, ¼). Values in r²SCAN, PBEsol and LDA are each relaxed again in that functional, on its own lattice, and HSE06's are single points on the r²SCAN+rVV10 structures. Energies, gaps and charges are taken on four k-points that include Γ, after a search for lower electronic states, which also tries spin in the main method, and in the others if the gap is narrow. A gap is between the last filled and the first empty level there, a defect's included. The smooth cutoff is centred at 570 eV, or 510 eV in HSE06. The cell's size and c/a are free, and it keeps its hexagonal or cubic shape. Coordinations are Hoppe's effective ones, with their weighted bond lengths. The layered structure is the wurtzite's own cell, relaxed with each column's mean buckling held at zero, so it needn't be a minimum. Rock salt and zinc blende have a quasi-random arrangement of their own. Two cells' levels are lined up by the mean electrostatic potential at their N atoms. There is no vibrational, surface or interface energy.", "known_errors": ["The checks against measurements give mean differences, for r²SCAN+rVV10 unless another method is named. Our marks were set beforehand. A value's is in brackets, and changes between compositions or stresses have to be within 50% of their size, with 80% going the right way.", "The lattice constant a, against AlScN and GaScN films: 0.8% off on 13 values (mark 1%); the changes are 31% off; 9 of 9 go the right way. This met our marks.", "The ratio c/a, against AlScN, AlBN, GaScN and ZnMgO films: 0.9% off on 20 values (mark 1.5%); the changes are 33% off; 12 of 12 go the right way. This met our marks.", "The HSE06 gap, against AlScN, AlBN, AlYN and ZnMgO films: 12% off on 13 values (mark 10%); the changes are 39% off; 7 of 8 go the right way. This missed our marks.", "The dopant's share past which rock salt is lower than wurtzite, against where it first appears in films: 33% off on 4 values (mark 25%). This missed our marks. It's 49% against 35 to 40% in AlScN, 37% against 58% in ZnMgO, and 19% against 30% in AlCrN.", "Other dopants weren't checked, nor the effects of vacancies or strain.", "VASP's r²SCAN+rVV10 differs by 1% on 7 energies (of 339 meV per formula unit on average).", "In undoped crystals, on 33 energies (of 350 meV per formula unit on average), the differences from the RPA are 3% for r²SCAN+rVV10, 5% for r²SCAN, 9% for PBEsol, 6% for LDA and 4% for HSE06.", "A doped cell's stress-free phases are searched twice, the second time harder. So a lower form may remain.", "Another quasi-random arrangement of the dopants changed 36 energies between phases by 5% on average, and 27 meV per formula unit at most."], "energy_over_the_wurtzite_phase_meV_per_formula_unit": {"layered hexagonal (held flat)": {"r²SCAN+rVV10": 382.7, "r²SCAN": 391.4, "PBEsol": 346.6, "LDA": 354.2, "HSE06": 381.4, "methods_agree_on_the_sign": "yes"}, "rock salt": {"r²SCAN+rVV10": 462.5, "r²SCAN": 508.4, "PBEsol": 395.8, "LDA": 394.8, "HSE06": 482.3, "methods_agree_on_the_sign": "yes"}, "zinc blende": {"r²SCAN+rVV10": -18.6, "r²SCAN": -17.9, "PBEsol": -17.9, "LDA": -19.4, "HSE06": -13.8, "methods_agree_on_the_sign": "yes"}}, "lowest_of_these": {"r²SCAN+rVV10": "zinc blende", "r²SCAN": "zinc blende", "PBEsol": "zinc blende", "LDA": "zinc blende", "HSE06": "zinc blende"}, "changes": {"from": "AlN with In on 25% of the cation sites, stress-free", "the wurtzite phase's own energy, in meV per formula unit": {"r²SCAN+rVV10": 53.1, "r²SCAN": 52.8, "PBEsol": 47.7, "LDA": 48.5, "HSE06": 52.3, "methods_agree_on_the_sign": "yes"}, "the layered hexagonal (held flat) phase's energy over the wurtzite phase's, in meV per formula unit": {"r²SCAN+rVV10": 51.3, "r²SCAN": 50.8, "PBEsol": 46.3, "LDA": 48.1, "HSE06": 48.0, "methods_agree_on_the_sign": "yes"}, "the rock salt phase's energy over the wurtzite phase's, in meV per formula unit": {"r²SCAN+rVV10": -53.1, "r²SCAN": -52.8, "PBEsol": -47.7, "LDA": -48.4, "HSE06": -52.3, "methods_agree_on_the_sign": "yes"}, "the zinc blende phase's energy over the wurtzite phase's, in meV per formula unit": {"r²SCAN+rVV10": -53.1, "r²SCAN": -52.9, "PBEsol": -47.6, "LDA": -48.4, "HSE06": -52.3, "methods_agree_on_the_sign": "yes"}, "the wurtzite phase's gap, in eV": {"r²SCAN+rVV10": -0.4, "r²SCAN": -0.4, "PBEsol": -0.39, "LDA": -0.41, "HSE06": -0.4, "methods_agree_on_the_sign": "yes"}, "the wurtzite phase's last filled and first empty levels, in eV": {"HSE06": [0.37, -0.03]}}, "phases": {"wurtzite": {"search": "PET-MAD relaxed 51 starts, of which 51 kept this phase, and r²SCAN+rVV10 refined 2.", "r²SCAN+rVV10": {"a_A": 3.205, "c_A": 5.193, "c_over_a": 1.62, "mean_u": 0.3775, "least_and_most_buckling_of_a_column_A": [0.44, 0.76], "volume_per_cation_site_A3": 23.09, "by_element": {"Al": {"coordination": 4.0, "bond_A": 1.912, "bader_charge_e": 2.49}, "In": {"coordination": 4.0, "bond_A": 2.101, "bader_charge_e": 1.55}, "N": {"coordination": 3.8, "bond_A": 1.94, "bader_charge_e": -2.26}}}, "r²SCAN": {"a_A": 3.21, "c_A": 5.2}, "PBEsol": {"a_A": 3.211, "c_A": 5.201}, "LDA": {"a_A": 3.185, "c_A": 5.161}, "gap_eV": {"r²SCAN+rVV10": 2.52, "r²SCAN": 2.53, "PBEsol": 2.01, "LDA": 2.18, "HSE06": 3.3}}, "layered hexagonal (held flat)": {"r²SCAN+rVV10": {"a_A": 3.406, "c_A": 4.41, "c_over_a": 1.295, "mean_u": 0.5, "least_and_most_buckling_of_a_column_A": [0.0, 0.0], "volume_per_cation_site_A3": 22.15, "by_element": {"Al": {"coordination": 4.3, "bond_A": 1.979, "bader_charge_e": 2.51}, "In": {"coordination": 4.6, "bond_A": 2.107, "bader_charge_e": 1.68}, "N": {"coordination": 4.3, "bond_A": 2.003, "bader_charge_e": -2.3}}}, "r²SCAN": {"a_A": 3.409, "c_A": 4.423}, "PBEsol": {"a_A": 3.414, "c_A": 4.417}, "LDA": {"a_A": 3.387, "c_A": 4.377}, "gap_eV": {"r²SCAN+rVV10": 2.35, "r²SCAN": 2.38, "PBEsol": 1.84, "LDA": 1.99, "HSE06": 3.1}, "last_filled_and_first_empty_levels'_shifts_from_the_wurtzite_phase_eV": {"HSE06": [0.53, 0.32]}}, "rock salt": {"search": "PET-MAD relaxed 51 starts, of which 51 kept this phase, and r²SCAN+rVV10 refined 2.", "r²SCAN+rVV10": {"a_A": 4.221, "volume_per_cation_site_A3": 18.81, "by_element": {"Al": {"coordination": 5.7, "bond_A": 2.059, "bader_charge_e": 2.53}, "In": {"coordination": 5.9, "bond_A": 2.209, "bader_charge_e": 1.73}, "N": {"coordination": 5.6, "bond_A": 2.087, "bader_charge_e": -2.33}}}, "r²SCAN": {"a_A": 4.228}, "PBEsol": {"a_A": 4.229}, "LDA": {"a_A": 4.194}, "gap_eV": {"r²SCAN+rVV10": 3.71, "r²SCAN": 3.68, "PBEsol": 2.93, "LDA": 2.99, "HSE06": 4.37}, "last_filled_and_first_empty_levels'_shifts_from_the_wurtzite_phase_eV": {"HSE06": [0.21, 1.27]}}, "zinc blende": {"search": "PET-MAD relaxed 51 starts, of which 51 kept this phase, and r²SCAN+rVV10 refined 2.", "r²SCAN+rVV10": {"a_A": 4.514, "volume_per_cation_site_A3": 23.0, "by_element": {"Al": {"coordination": 4.0, "bond_A": 1.904, "bader_charge_e": 2.49}, "In": {"coordination": 4.0, "bond_A": 2.124, "bader_charge_e": 1.52}, "N": {"coordination": 3.7, "bond_A": 1.933, "bader_charge_e": -2.25}}}, "r²SCAN": {"a_A": 4.522}, "PBEsol": {"a_A": 4.523}, "LDA": {"a_A": 4.486}, "gap_eV": {"r²SCAN+rVV10": 2.72, "r²SCAN": 2.72, "PBEsol": 2.21, "LDA": 2.4, "HSE06": 3.48}, "last_filled_and_first_empty_levels'_shifts_from_the_wurtzite_phase_eV": {"HSE06": [-0.35, -0.18]}}}, "r²SCAN+rVV10_structure_of_the_wurtzite_phase": {"cell_A": [[9.615, 0.0, 0.0], [0.0, 11.102, 0.0], [0.0, 0.0, 10.385]], "fractional_positions": {"Al": "0.9968 0.0085 0.9963; 0.1597 0.2466 0.9967; 0.9977 0.1668 0.2469; 0.1618 0.4125 0.2557; 0.9928 0.0061 0.4991; 0.1576 0.2499 0.4980; 0.9989 0.1673 0.7468; 0.1626 0.4124 0.7450; 0.9969 0.6637 0.2613; 0.1606 0.9212 0.2519; 0.9909 0.4938 0.4989; 0.9980 0.6641 0.7414; 0.1622 0.9215 0.7507; 0.3317 0.1733 0.2551; 0.5062 0.4160 0.2547; 0.5063 0.2521 0.4985; 0.3308 0.1717 0.7452; 0.5043 0.4176 0.7455; 0.3329 0.6663 0.2545; 0.5037 0.9190 0.2582; 0.3321 0.6666 0.7530; 0.5029 0.9184 0.7478; 0.8351 0.2499 0.9947; 0.6696 0.1678 0.2586; 0.8311 0.4138 0.2530; 0.6741 0.0037 0.5003; 0.8348 0.2494 0.4979; 0.6700 0.1677 0.7392; 0.8310 0.4133 0.7441; 0.6715 0.4946 0.9960; 0.6708 0.6622 0.2554; 0.8358 0.9175 0.2593; 0.6757 0.4948 0.4990; 0.8331 0.7475 0.4993; 0.6706 0.6618 0.7463; 0.8362 0.9178 0.7394", "In": "0.9938 0.4923 0.0014; 0.1596 0.7561 0.0029; 0.1587 0.7540 0.5011; 0.3315 0.0060 0.0026; 0.5052 0.2517 0.9991; 0.3319 0.0100 0.4996; 0.3307 0.4917 0.0013; 0.5072 0.7449 0.0023; 0.3323 0.4894 0.4991; 0.5099 0.7491 0.5026; 0.6771 0.0049 0.0030; 0.8356 0.7528 0.0014", "N": "0.9960 0.0013 0.1850; 0.1647 0.2493 0.1857; 0.9956 0.1667 0.4339; 0.1447 0.4074 0.4363; 0.0002 0.0035 0.6828; 0.1633 0.2482 0.6823; 0.9971 0.1691 0.9362; 0.1610 0.3976 0.9249; 0.9979 0.4991 0.2070; 0.1633 0.7508 0.2107; 0.9835 0.6549 0.4413; 0.1470 0.9311 0.4298; 0.9977 0.4969 0.6850; 0.1663 0.7532 0.7054; 0.9992 0.6602 0.9183; 0.1492 0.9312 0.9301; 0.3338 0.0026 0.2114; 0.5027 0.2491 0.2060; 0.3318 0.1924 0.4364; 0.5218 0.4103 0.4356; 0.3331 0.0019 0.7053; 0.5005 0.2507 0.6851; 0.3191 0.1801 0.9259; 0.5162 0.4255 0.9251; 0.3328 0.4962 0.2108; 0.5031 0.7501 0.2102; 0.3330 0.6662 0.4306; 0.5169 0.9280 0.4361; 0.3318 0.4984 0.7050; 0.5019 0.7488 0.7074; 0.3295 0.6662 0.9304; 0.5046 0.9191 0.9263; 0.6702 0.0014 0.2085; 0.8317 0.2498 0.1861; 0.6708 0.1672 0.4431; 0.8321 0.4100 0.4376; 0.6682 0.0006 0.6849; 0.8360 0.2494 0.6823; 0.6839 0.1745 0.9197; 0.8184 0.4047 0.9281; 0.6686 0.4989 0.1856; 0.8343 0.7512 0.2082; 0.6849 0.6535 0.4359; 0.8346 0.9155 0.4438; 0.6687 0.4984 0.6822; 0.8325 0.7501 0.6844; 0.6750 0.6478 0.9263; 0.8516 0.9247 0.9203"}}, "run_times": ["one phase's search with PET-MAD, and its r²SCAN+rVV10 relaxations in our DFT code, 4 runs (96 atoms): 110 to 173 s each on 8 vCPUs (AMD EPYC).", "one phase's search with PET-MAD, and its r²SCAN+rVV10 relaxations in our DFT code, 2 runs (96 atoms): 173 to 258 s each on 4 vCPUs (AMD EPYC).", "one route's r²SCAN+rVV10 relaxations and elastic bands in our DFT code, with starts and steps from PET-MAD (96 atoms): 636 s on 8 vCPUs (Intel Xeon).", "r²SCAN+rVV10 single points in our DFT code, with a search for lower electronic states and Bader charges (96 atoms): 445 s on 8 vCPUs (Intel Xeon).", "the phases, bands and saddle relaxed again in r²SCAN, in our DFT code, with steps from PET-MAD (96 atoms): 359 s on 8 vCPUs (AMD EPYC).", "r²SCAN single points in our DFT code, with a search for lower electronic states (96 atoms): 177 s on 8 vCPUs (Intel Xeon).", "the phases, bands and saddle relaxed again in PBEsol, in our DFT code, with steps from PET-MAD (96 atoms): 316 s on 8 vCPUs (Intel Xeon).", "PBEsol single points in our DFT code, with a search for lower electronic states (96 atoms): 50 s on 8 vCPUs (AMD EPYC).", "the phases, bands and saddle relaxed again in LDA, in our DFT code, with steps from PET-MAD (96 atoms): 458 s on 8 vCPUs (Intel Xeon).", "LDA single points in our DFT code, with a search for lower electronic states (96 atoms): 130 s on 8 vCPUs (Intel Xeon).", "HSE06 single points in our DFT code, with a search for lower electronic states (96 atoms): 1,054 s on 16 vCPUs (Intel Xeon)."]}